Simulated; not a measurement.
{"formula": "Gd2(CO3)3", "space_group": "I2_13", "property": "refractive index and optical absorption", "method": {"name": "r²SCAN by independent particles, moved to HSE06's gap, without excitons, local fields, phonons or spin–orbit coupling", "program": "dft", "known_error": "We have no test on magnets, and in our tests on 54 other crystals with direct gaps over 1.2 eV, it missed the refractive index measured below the gap by 3% on average."}, "notes": ["In a magnet one shift for all transitions is crude, and those within an ion's own shell, which colour many such crystals, are missing. r²SCAN misplaces the f levels of Gd, so the transitions from or to them are unreliable.", "The onsets share the error of HSE06's gap. In our tests on 19 crystals other than halides to which it gave over 6 eV, HSE06 missed the measured gap, mostly an edge of absorption, by 0.65 eV on average, and was usually too narrow.", "The remaining notes are on the crystal's structure and ground state.", "The gap in r²SCAN is typically 20 to 30% too narrow, by our tests.", "r²SCAN can choose the wrong magnetic order, or give one to a crystal that really has none."], "caution": "The crystal's structure or ground state is in some doubt; see the notes after the results.", "structure": {"cell": {"a": 9.224}, "sites": [["Gd", "8a", 0.0272, 0.0272, 0.0272], ["C", "12b", 0.335, 0, 0.25], ["O", "12b", 0.4744, 0, 0.25], ["O", "24c", -0.0046, 0.129, 0.2681]], "relaxed_in": "r²SCAN", "starting_structure": "a guess, made by putting other elements into another crystal's structure, and relaxing or resizing it with learned potentials"}, "values": {"refractive_index_at_long_wavelengths": 1.59, "electronic_permittivity": 2.54, "refractive_index_at_589_nm": 1.61, "abbe_number": 76, "onset_of_direct_absorption_at_1_per_μm_eV": 7.66, "onset_above_band_gap_eV": 0.1, "onset_of_direct_absorption_at_10_per_μm_eV": 7.81, "direct_absorption_at_589_nm_per_μm": 0, "efficiency_of_an_ideal_solar_cell_0.5_μm_thick_by_direct_absorption_percent": 0.0}, "ground_state": {"method": "r²SCAN", "program": "dft", "energy_above_hull_meV_per_atom": 0, "magnetic_order": "ferromagnetic", "kind_of_order_is_decided_in_this_method": false}, "notes_on_the_results": {"notes": ["Every transition is moved up by 2.72 eV, which makes the least direct gap 7.59 eV, as in HSE06. The band gap in HSE06 is 7.56 eV, and without a phonon or the flip of a spin nothing is absorbed between the two.", "The transition across r²SCAN's least direct gap, at H, is forbidden or nearly so: its Kane energy 2|p|²/m is under 0.01 eV. The first transition at that point whose mean Kane energy is 1 eV or more lies 1.91 eV higher.", "Up to 15 eV, the mean ε₂, smoothed by 0.1 eV, has peaks of 0.58 at 8.2 eV and 4.4 at 10.1 eV.", "The remaining notes are on the crystal's structure and ground state.", "The magnetic order is undecided, since the lowest states are too close to rank with confidence."]}, "run_times": {"this_property": ["HSE06 single point with band energies (28 atoms, 3×3×3 k-mesh, bands at 4 k-points, spin-polarised): 2.4 min on 16 vCPUs (Intel Xeon).", "r²SCAN single point with independent-particle optics (28 atoms, 5×5×5 k-mesh, 248 bands, k·p interpolation between the k-points, spin-polarised): 65 s on 16 vCPUs (Intel Xeon).", "r²SCAN single point with independent-particle optics (28 atoms, 5×5×5 k-mesh, 1 k-point for the optics, 101 empty bands, spin-polarised): 46 s on 16 vCPUs (Intel Xeon).", "Together these used 68 vCPU-minutes."]}}